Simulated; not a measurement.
{"formula": "MnV2O6", "space_group": "C2/m", "property": "Bader charges", "method": {"name": "r²SCAN+U (U = 1.7 eV on Mn and 1 eV on V), with Bader's analysis of the density", "program": "our DFT code", "known_error": "In our tests on over 100 crystals, our DFT code's and VASP's mean charges of an element differed by 0.01 e in the median, and by about 0.3 e at most, in perchlorates, where our DFT code's match a calculation with all the electrons."}, "notes": ["Sites are numbered by element in the order of the structure's list, and are given only where an element's atoms differ by 0.05 e or more.", "A Bader charge is not an oxidation state: in a salt it's usually smaller, and in an alloy it also counts how the atoms share the space.", "Our own script averages the atoms' charges, and gives any maximum of the density on a bond between two like atoms of a non-metal or metalloid to those atoms.", "The remaining notes are on the crystal's structure and ground state.", "In our tests on oxides of divalent Mn or Ni, the gap in r²SCAN with a U was mostly too narrow, by up to 1.8 eV.", "r²SCAN+U can choose the wrong magnetic order, or give one to a crystal that really has none."], "caution": "The crystal's structure or ground state is in some doubt; see the notes after the results.", "structure": {"cell": {"a": 9.325, "b": 3.505, "c": 6.742, "beta": 112.86}, "sites": [["Mn", "2a", 0, 0, 0], ["V", "4i", 0.1892, 0, 0.6484], ["O", "4i", 0.033, 0, 0.7127], ["O", "4i", 0.3062, 0, 0.4349], ["O", "4i", 0.344, 0, 0.8838]], "relaxed_in": "r²SCAN+U (U = 1.7 eV on Mn and 1 eV on V)", "starting_structure": "a calculated one from the Open Quantum Materials Database"}, "values": {"mean_charges_e": {"Mn": 1.67, "V": 2.34, "O": -1.06}, "charges_of_unlike_sites_e": {"O1": -1.01, "O2": -1.12, "O3": -1.04}, "mean_basin_volumes_Å3": {"Mn": 9.8, "V": 6.6, "O": 13.1}}, "ground_state": {"method": "r²SCAN+U", "program": "our DFT code", "energy_above_hull_meV_per_atom": 0, "magnetic_order": "ferromagnetic", "kind_of_order_is_decided_in_this_method": false}, "notes_on_the_results": {"notes": ["The remaining notes are on the crystal's structure and ground state.", "The crystal's relaxation began in space group P-1 with 9 atoms in the primitive cell, and ended within 0.03 Å of the higher symmetry of space group C2/m.", "The magnetic order is undecided, since the lowest states are too close to rank with confidence.", "The gap depends on the order: in r²SCAN+U and on the same k-points, another state, with opposed spins and no net moment, has a gap that is 0.28 eV wider."]}, "run_times": {"this_property": ["Our DFT code, r²SCAN+U single point with Bader charges (9 atoms, 450 k-points, spin-polarised): 20 s on 16 vCPUs (AMD EPYC)."]}}